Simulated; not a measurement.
{"formula": "HfZr2Ni3PdAs4", "space_group": "Pm", "property": "Bader charges", "method": {"name": "r²SCAN, with Bader's analysis of the density", "program": "our DFT code", "known_error": "In our tests on over 100 crystals, our DFT code's and VASP's mean charges of an element differed by 0.01 e in the median, and by about 0.3 e at most, in perchlorates, where our DFT code's match a calculation with all the electrons."}, "notes": ["Sites are numbered by element in the order of the structure's list, and are given only where an element's atoms differ by 0.05 e or more.", "A Bader charge is not an oxidation state: in a salt it's usually smaller, and in an alloy it also counts how the atoms share the space.", "Our own script averages the atoms' charges, and gives any maximum of the density on a bond between two like atoms of a non-metal or metalloid to those atoms.", "Electrons between the atoms, as in an electride, count as an atom's unless the density has a maximum there.", "The values leave out spin–orbit coupling."], "values": {"mean_charges_e": {"Hf": 1.61, "Zr": 1.65, "Ni": -0.17, "Pd": -0.5, "As": -0.97}, "charges_of_unlike_sites_e": {"Zr1": 1.62, "Zr2": 1.67, "Ni1": -0.13, "Ni2": -0.18, "Ni3": -0.21, "As1": -0.87, "As2": -0.77, "As3": -1.0, "As4": -1.24}, "mean_basin_volumes_Å3": {"Hf": 13.6, "Zr": 13.7, "Ni": 13.3, "Pd": 18.1, "As": 20.9}}, "structure": {"cell": {"a": 6.441, "b": 3.832, "c": 7.401, "beta": 90.72}, "sites": [["Hf", "1a", 0, 0, 0], ["Zr", "1a", 0.4994, 0, 0.1353], ["Zr", "1b", 0.9433, 0.5, 0.6304], ["Ni", "1a", 0.6205, 0, 0.7593], ["Ni", "1b", 0.327, 0.5, 0.8722], ["Ni", "1b", 0.8281, 0.5, 0.2535], ["Pd", "1a", 0.097, 0, 0.38], ["As", "1a", 0.2484, 0, 0.6998], ["As", "1a", 0.6985, 0, 0.4454], ["As", "1b", 0.2162, 0.5, 0.1867], ["As", "1b", 0.7051, 0.5, 0.9377]], "relaxed_in": "r²SCAN", "starting_structure": "a calculated one from the Open Quantum Materials Database"}, "ground_state": {"method": "r²SCAN", "program": "our DFT code", "energy_above_hull_meV_per_atom": 49, "magnetic_order": "none"}, "run_times": {"this_property": ["Our DFT code, r²SCAN single point with Bader charges (11 atoms, 480 k-points): 48 s on 16 vCPUs (Intel Xeon)."]}}